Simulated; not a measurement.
{"formula": "SiAs2", "space_group": "Pa-3", "property": "Seebeck coefficient against doping and temperature", "of": {"carriers": "electrons"}, "method": {"name": "Boltzmann equation at a constant relaxation time, on HSE06's bands with spin–orbit coupling, as our own script fitted them to its levels and r²SCAN's", "program": "The DFT code and BoltzTraP2 26.3.1", "known_error": "In our tests on five undoped semimetals at 300 K, it had the wrong sign in two, and missed the measured coefficients by 8 to 79 μV/K, while it gave another, Fe₂VAl, a false gap of about 1 eV. In later tests with the DFT code on ScAs and WSi₂, whose bands overlap by over 1 eV, it had the right signs, and missed their small coefficients by up to 7 μV/K. Our only test on a doped crystal whose bands overlap by over 0.1 eV in r²SCAN was Cu₃SbSe₄, which is really a semiconductor, and there it missed measured coefficients by up to 370 μV/K."}, "notes": ["Each mass is that of one parabolic band with as many electrons and the same conductivity or Seebeck coefficient. Those are of the electrons alone, and count the undoped crystal's own among them.", "While one sign of carrier conducts, the coefficient depends on how the relaxation time changes with energy, and not on its length. The second set of values has scattering in proportion to the density of states, which in doped crystals missed measurements by more, nearly always falling short, and sometimes had the wrong sign. Among undoped semimetals it had the measured sign in CoSi, NbP, NbAs, TaAs and ScAs, but on r²SCAN's bands not in Fe₂VAl.", "Doping only moves the Fermi level in the static crystal's bands, which is crude at 10²¹ per cm³. Phonon drag and polarons are left out, and whether the crystal can be so doped or so heated isn't calculated.", "The remaining notes are on the crystal's structure and ground state.", "A real form can lie above another if it is made at high pressure or temperature. DFT can also misrank two forms, as r²SCAN puts rutile above anatase, and hcp Co above bcc."], "caution": "Some of these results are doubtful; see the notes after them.", "values": {"net_doping_per_cm3": [1e+18, 1e+19, 1e+20, 1e+21], "seebeck_coefficient_microvolt_per_K": {"300 K": [6, 6, 7, 5], "600 K": [11, 11, 11, 3], "900 K": [12, 12, 12, -2]}, "seebeck_coefficient_with_scattering_by_density_of_states_microvolt_per_K": {"300 K": [5, 5, 5, -8], "600 K": [3, 3, 2, -21], "900 K": [-5, -5, -5, -20]}, "conductivity_over_relaxation_time_1e18_per_ohm_m_s": {"300 K": [190, 190, 190, 160], "600 K": [190, 190, 190, 170], "900 K": [190, 190, 190, 180]}, "undoped_seebeck_coefficient_microvolt_per_K": {"300 K": 6, "600 K": 11, "900 K": 12}, "undoped_seebeck_coefficient_with_scattering_by_density_of_states_microvolt_per_K": {"300 K": 5, "600 K": 3, "900 K": -5}, "undoped_conductivity_over_relaxation_time_1e18_per_ohm_m_s": {"300 K": 190, "600 K": 190, "900 K": 190}, "undoped_carriers_of_each_sign_per_cm3": {"300 K": 7.9e+20, "600 K": 8.1e+20, "900 K": 8.4e+20}, "fermi_level_above_the_conduction_band_bottom_eV": {"300 K": [0.5, 0.5, 0.52, 0.65], "600 K": [0.5, 0.5, 0.52, 0.66], "900 K": [0.51, 0.51, 0.52, 0.66]}, "conductivity_mass_in_electron_masses": {"300 K": [0.24, 0.25, 0.25, 0.26], "600 K": [0.25, 0.25, 0.25, 0.27], "900 K": [0.25, 0.25, 0.25, 0.27]}, "seebeck_mass_in_electron_masses": {"300 K": [0.59, 0.59, 0.59, 0.61], "600 K": [0.6, 0.6, 0.6, 0.62], "900 K": [0.61, 0.61, 0.61, 0.64]}, "highest_power_factor_over_relaxation_time_1e10_W_per_m_K2_s": {"900 K": 0.048}, "doping_at_that_power_factor_per_cm3": {"900 K": 1e+21}, "seebeck_coefficient_at_that_power_factor_microvolt_per_K": {"900 K": -2}, "overlap_of_these_bands_eV": 0.73}, "structure": {"cell": {"a": 6.055}, "sites": [["Si", "4a", 0, 0, 0], ["As", "8c", 0.3853, 0.3853, 0.3853]], "relaxed_in": "r²SCAN", "starting_structure": "a calculated one from the Materials Project"}, "ground_state": {"method": "r²SCAN", "program": "dft", "energy_above_hull_meV_per_atom": 146, "magnetic_order": "none"}, "notes_on_the_results": {"notes": ["The bands are r²SCAN's, corrected by a fit to HSE06's own levels at 34 k-points. Near the edges the fit misses a point that is left out of it by about 3 meV, on average.", "The bands have an overlap of 0.73 eV, against an overlap of 0.74 eV in r²SCAN with spin–orbit coupling. A narrow gap or an overlap can change much with the method, and these results with it.", "Within 0.3 eV of their bottom, the conduction bands have minima at R (one valley, shared by 3 bands) and at R (one valley, 0.02 eV higher). Valleys with a barrier of under 15 meV between them count as one.", "BoltzTraP2 interpolated the bands from 620 k-points that symmetry leaves distinct, and misses further points in and around the overlap by about 3 meV.", "If the real crystal has a gap, even HSE06 may leave it too narrow or closed, since the structure was relaxed without one, which can move the bonds that set it.", "The undoped crystal's own electrons and holes change the coefficient by 10 μV/K or more up to 10²¹ per cm³ at 300 K, up to 10²¹ at 600 K and up to 10²¹ at 900 K, and the second set's often at heavier doping and lower temperature too. Those values, of which some even have their sign reversed, hang on the overlap, and on giving electrons and holes the same relaxation time.", "The undoped values hang on the overlap, and the coefficient above all on the assumption that electrons and holes have the same relaxation time. At 900 K the two sets disagree even in its sign, so the bands alone don't settle it.", "The highest power factor is sought among the dopings of 10¹⁷ to 10²¹ per cm³ that give the coefficient the carriers' own sign, and leave the Fermi level within 0.5 eV of the overlap. At 900 K it is still rising at one of those limits. At 300 and 600 K there is no such doping. At 900 K its coefficient is under 100 μV/K in size, so the carriers' own conduction of heat would leave a poor thermoelectric.", "The remaining notes are on the crystal's structure and ground state.", "The crystal lies 146 meV per atom above another structure of this formula, one from the Materials Project in space group Pbam, whose strongest bonds, judged by their lengths, form layers."]}, "run_times": {"this_property": ["r²SCAN+SOC single point with band energies, 12 runs (12 atoms, 250 k-points): from 10 s (bands at 4 k-points) to 35 s (bands at 86 k-points) on 16 vCPUs (AMD EPYC), summing to 4.8 min.", "Gaussian-process model of a hybrid's correction to the bands, 3 runs: 1 to 2 s each on 4 vCPUs (AMD EPYC), summing to 5 s.", "HSE06+SOC single point with band energies, 3 runs (12 atoms, 3×3×3 k-mesh, light settings): from 80 s (bands at 9 k-points) to 96 s (bands at 12 k-points) on 16 vCPUs (AMD EPYC), summing to 4.5 min.", "BoltzTraP2, band interpolation and Boltzmann transport (12 atoms, 9 bands, 620 irreducible k-points): 15 s on 4 vCPUs (AMD EPYC).", "BoltzTraP2, band interpolation and search for valleys (12 atoms, 9 bands, 620 irreducible k-points): 13 s on 4 vCPUs (AMD EPYC).", "Together these used 2.5 vCPU-hours."]}}